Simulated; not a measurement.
{"formula": "Na3RhH4", "space_group": "Cmcm", "property": "refractive index and optical absorption", "method": {"name": "r²SCAN by independent particles, moved to HSE06's gap, without excitons, local fields, phonons or spin–orbit coupling", "program": "dft", "known_error": "In our tests on 54 crystals with direct gaps over 1.2 eV, it missed the refractive index measured below the gap by 3% on average, while Abbe numbers were about a quarter too high, and absorption near the edge was often only half the measured."}, "notes": ["The onsets share the error of HSE06's gap. In our tests on 13 compounds of Ru, Rh or Os without moments, to which it gave under 2.3 eV, HSE06's gap was always wider than the measured one, by 0.35 eV on average.", "Coordinates of k are in the reciprocal axes of the conventional cell."], "values": {"refractive_index_at_long_wavelengths": 2.3, "electronic_permittivity": 5.52, "refractive_index_at_589_nm": 1.91, "refractive_index_at_589_nm_by_polarisation": {"along a": 1.59, "along b": 2.06, "along c": 2.08}, "birefringence_at_long_wavelengths": 1.01, "birefringence_at_589_nm": 0.488, "abbe_number": null, "onset_of_direct_absorption_at_1_per_μm_eV": 1.55, "onset_above_band_gap_eV": 0.05, "onset_of_direct_absorption_at_10_per_μm_eV": 1.71, "direct_absorption_at_589_nm_per_μm": 28, "efficiency_of_an_ideal_solar_cell_0.5_μm_thick_by_direct_absorption_percent": 29.8}, "structure": {"cell": {"a": 4.473, "b": 9.761, "c": 9.741}, "sites": [["Na", "4c", 0, 0.0199, 0.25], ["Na", "8f", 0, 0.3338, 0.0765], ["Rh", "4c", 0, 0.7006, 0.25], ["H", "8f", 0, 0.1808, 0.625], ["H", "8f", 0, 0.4258, 0.6346]], "relaxed_in": "r²SCAN", "starting_structure": "a guess, made by putting other elements into another crystal's structure, and relaxing or resizing it with learned potentials"}, "ground_state": {"method": "r²SCAN", "program": "dft", "energy_above_hull_meV_per_atom": 7, "magnetic_order": "none"}, "notes_on_the_results": {"notes": ["Every transition is moved up by 0.54 eV, which makes the least direct gap 1.55 eV, as in HSE06. The band gap in HSE06 is 1.50 eV, and without phonons nothing is absorbed between the two.", "The transition across r²SCAN's least direct gap, at a point near k = (0.56, 0, 0), is allowed: its Kane energy 2|p|²/m is 1.63 eV, as a mean over polarisations (4.9 along a, 0.00 along b and 0.00 along c).", "Some polarisation reaches 1 per μm at 1.55 eV, and at 1.75 eV all of them do, a spread of 0.19 eV. By axis, it is first reached at 1.55 eV along a, 1.75 eV along b and 1.71 eV along c.", "Up to 9 eV, the mean ε₂, smoothed by 0.1 eV, has peaks of 13 at 1.8 eV, 4.8 at 6.6 eV and 3.6 at 8.6 eV.", "Light of 589 nm lies above the direct gap, so the index there is the real part of a complex one, which we haven't tested and which can change fast with the wavelength. The mean index doesn't rise from 656 nm to 486, where it is 2.56 and 1.77, so it has no Abbe number.", "The mean indices, the absorption, its onsets and the efficiency are from n and k averaged over the three principal polarisations, whose permittivities are the eigenvalues of the complex tensor. The electronic permittivity is the mean of those eigenvalues in the static limit, and so needn't be the mean index squared. At 589 nm the three polarisations have indices of 1.59, 2.06 and 2.08, and coefficients 4πk/λ of 83, 0.71 and 0.57 per μm. Where the polarisations differ much, a real film or powder can be far from their mean, depending on its grains' size and orientation. For the first polarisation, ε₁ is negative, and a flat face would reflect 71% of the light, so the coefficient says how fast light dies away inside the crystal, and not how much of a beam is absorbed. Strong transitions at lower photon energies push at least one polarisation's ε₁ near or below zero there. Local fields and those transitions' lifetimes would move and weaken that resonance, so the values at this wavelength are only rough.", "Sunlight (AM1.5G) offers 28.9 mA/cm² above the band gap of 1.50 eV, of which a film 500 nm thick on a mirror, with no reflection at its front, absorbs 26.9 by direct transitions. With only the radiative loss of a perfect absorber with that gap, a film's efficiency would be 29.8%.", "The remaining notes are on the crystal's structure and ground state.", "At its size, the gap in r²SCAN is typically 20 to 40% too narrow, by our tests, and can be under half the real one."]}, "run_times": {"this_property": ["HSE06 single point with band energies (16 atoms, 108 k-points, bands at 3 k-points): 39 s on 16 vCPUs (Intel Xeon).", "r²SCAN single point with independent-particle optics (16 atoms, 80 k-points, 40-point k-mesh for the optics, 105 bands, k·p interpolation between the k-points): 95 s on 4 vCPUs (Intel Xeon).", "r²SCAN single point with independent-particle optics (16 atoms, 80 k-points, 1 k-point for the optics, 31 empty bands): 23 s on 4 vCPUs (Intel Xeon).", "Together these used 18 vCPU-minutes."]}}